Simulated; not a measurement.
{"formula": "Sr3CaBr6Cl2", "space_group": "C2/m", "property": "Bader charges", "method": {"name": "r²SCAN+rVV10, with Bader's analysis of the density", "program": "our DFT code", "known_error": "In our tests on over 100 crystals, our DFT code's and VASP's mean charges of an element differed by 0.01 e in the median, and by about 0.3 e at most, in perchlorates, where our DFT code's match a calculation with all the electrons."}, "notes": ["A Bader charge is not an oxidation state: in a salt it's usually smaller, and in an alloy it also counts how the atoms share the space.", "Our own script averages the atoms' charges, and gives any maximum of the density on a bond between two like atoms of a non-metal or metalloid to those atoms.", "The remaining notes are on the crystal's structure and ground state.", "The gap of a halide in r²SCAN+rVV10 is typically 25 to 35% too narrow, by our tests."], "structure": {"cell": {"a": 14.937, "b": 8.74, "c": 6.344, "beta": 93.5}, "sites": [["Sr", "2a", 0, 0, 0], ["Sr", "4f", 0.25, 0.25, 0.5], ["Ca", "2d", 0, 0.5, 0.5], ["Br", "4i", 0.3461, 0, 0.7518], ["Br", "8j", 0.0847, 0.2583, 0.7543], ["Cl", "4i", 0.1673, 0, 0.2595]], "relaxed_in": "r²SCAN+rVV10", "starting_structure": "a calculated one from the Alexandria database"}, "values": {"mean_charges_e": {"Sr": 1.61, "Ca": 1.57, "Br": -0.79, "Cl": -0.83}, "mean_basin_volumes_Å3": {"Sr": 19.5, "Ca": 13.7, "Br": 43.2, "Cl": 38.1}}, "ground_state": {"method": "r²SCAN+rVV10", "program": "our DFT code", "energy_above_hull_meV_per_atom": 76, "magnetic_order": "none"}, "run_times": {"this_property": ["Our DFT code, r²SCAN+rVV10 single point with Bader charges (12 atoms, 96 k-points): 27 s on 16 vCPUs (Intel Xeon)."]}}